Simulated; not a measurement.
{"material": "Pm-3m TmIn₃(111) on P6₃/mmc NbSe₂(0001)", "family": "joints between two conductors", "design": {"substrate": "NbSe2", "film": "TmIn3", "fit": 1}, "method": "One abrupt interface between two stoichiometric slabs in vacuum, at 0 K, with the film strained to the substrate. Indices are on the axes of each space group's standard setting. Each crystal was relaxed beforehand in r²SCAN+rVV10 in VASP. The learned potential PET-MAD ranked its faces and endings, and with D3 chose the arrangement, and but for magnetic metals and some other magnets set the film's thinning and inner displacements and each slab's far face, which DFT holds as they are. r²SCAN+rVV10 in our DFT code (PAW, 480 eV, dipole correction) relaxed up to 6 Å on each side of the interface, and the same atoms of each slab alone, for up to three pairs of endings. The values are those of the pair with the highest work of separation less the cost of its two cuts, which is the potential's less what the bare slabs gain in DFT.", "check_against_measurements": {"summary": "The works were compared with published values for 30 pairs. The 6 pairs of solid elements, whose values rest on estimated surface energies, were 0.27 J/m² off (root mean square), but the 24 of a metal on a carbide, nitride or boride, mostly measured as liquid drops and then raised by 28% (the median by which the solid metals' calculated surface energies exceed their liquids' measured surface tensions), were 1.3 J/m² too high on average, and their differences hardly beat predicting none (1.15 against 1.26 J/m²). The work functions of 41 faces, nearly all of elements, were 0.31 eV off, and 0.11 eV too low on average. Works between other compounds, and the distance, are unchecked. About a fifth of the library was added after this comparison: most of its magnets, ordered alloys and semimetals, every crystal of over 24 atoms, and those with Pr, Nd or a noble gas.", "properties": {"work of separation": {"bar": "missed, with an error in a change of 1.18 J/m², against a bar of 0.45 and 1.44 for predicting no change", "least_change_taken_as_resolved": "1.45 J/m²"}, "contact potential": {"bar": "missed, with an error in a change of 0.41 eV, against a bar of 0.30 and 0.82 for predicting no change", "least_change_taken_as_resolved": "0.45 eV"}}}, "known_limit": "Where our DFT code holds a lanthanide's 4f shell in the core, it uses pslibrary's PAW files with an added f projector. That projector was set by agreement with VASP, so a repeat in VASP isn't wholly independent.", "warnings": ["The 4f electrons of Tm are held in the core, as for a trivalent atom, by pslibrary's PAW files with an added f projector that was set by agreement with VASP.", "Nothing tests how far the two crystals would react in time, or whether this interface could be grown. Other faces, endings or oxygen contents can give very different values."], "substrate": {"formula": "NbSe2", "space_group": "P6_3/mmc", "lattice_lengths_A": [3.467, 3.467, 12.687], "face": "(0001)", "cells_in_the_ending": 1, "outer_planes_before_relaxing": "Se, Nb at 1.7 Å", "on_the_relaxed_bare_face": "each element's outermost atom lies at a depth of 0.0 Å for Se and 1.7 Å for Nb", "bare_work_function_eV": 5.79}, "film": {"formula": "TmIn3", "space_group": "Pm-3m", "lattice_lengths_A": [4.554, 4.554, 4.554], "face": "(111)", "cells_in_the_ending": 1, "outer_planes_before_relaxing": "TmIn₃, TmIn₃ at 2.6 Å", "on_the_relaxed_bare_face": "each element's outermost atom lies at a depth of 0.0 Å for In and 0.4 Å for Tm", "note": "The lattice lengths are the unstrained crystal's, and the bare levels the strained film's.", "bare_work_function_eV": 4.15}, "fit": "4 cells of TmIn₃(111) on 13 of NbSe₂(0001), with [01-1] along [7-5-20], in 135.3 Å² and 158 atoms; the film is strained by −3.0% and −3.0% in the plane and +2.0% along its normal", "values": {"work_of_separation_J_per_m2": 1.04, "shortest_distance_across_A": 2.84, "contact_potential_eV": -1.64}, "standard_errors": {}, "definitions": {"work_of_separation_J_per_m2": "The energy to part the interface into two relaxed slabs, with the film still strained.", "shortest_distance_across_A": "The shortest distance between an atom of the substrate and one of the film.", "contact_potential_eV": "The film's work function less the substrate's, on the bare faces that join."}, "search": ["the learned potential PET-MAD, with D3's dispersion, relaxed 32 placings, and has a work of separation of 1.30 J/m² for this one", "NbSe₂ ends, before relaxing and in one cell of its face, in Se, Nb at 1.7 Å", "TmIn₃ ends, before relaxing and in one cell of its face, in TmIn₃, TmIn₃ at 2.6 Å", "the potential has no spin, and was given Y in place of Tm"], "other_endings": [], "bonding": "shortest distance across 2.84 Å (In–Se, the film's atom first); contacts within 1.17 times their covalent radii and 0.7 Å of both atoms' shortest: In–Se 4.4 per nm² at 2.84–2.87 Å, Tm–Se 5.2 per nm² at 2.87–2.95 Å", "structure": {"cell_A": [[-3.467, 12.009, 0.0], [-8.666, -9.006, 0.0], [0.0, 0.0, 38.4]], "symbols": "Se Nb Se Se Nb Se Se Nb Se Se Nb Se Se Nb Se Se Nb Se Se Nb Se Se Nb Se Se Nb Se Se Nb Se Se Nb Se Se Nb Se Se Nb Se Se Nb Se Se Nb Se Se Nb Se Se Nb Se Se Nb Se Se Nb Se Se Nb Se Se Nb Se Se Nb Se Se Nb Se Se Nb Se Se Nb Se Se Nb Se Tm In In In Tm In In In Tm In In In Tm In In In Tm In In In Tm In In In Tm In In In Tm In In In Tm In In In Tm In In In Tm In In In Tm In In In Tm In In In Tm In In In Tm In In In Tm In In In Tm In In In Tm In In In Tm In In In Tm In In In", "substrate_atoms": 78, "positions_from_the_learned_potential_A": [[-6.94, -4.0, 7.55], [-6.94, -6.0, 9.22], [-6.94, -4.0, 10.87], [-5.19, -5.01, 13.82], [-6.91, -6.0, 15.47], [-5.18, -5.03, 17.17], [-8.68, -1.0, 7.55], [-8.67, -3.0, 9.22], [-8.67, -1.0, 10.87], [-6.91, -2.04, 13.8], [-8.68, -3.01, 15.44], [-6.93, -2.04, 17.1], [-10.41, 2.0, 7.55], [-10.41, 0.0, 9.22], [-10.41, 2.01, 10.87], [-8.65, 1.0, 13.8], [-10.38, -0.02, 15.45], [-8.63, 0.97, 17.05], [-5.21, -1.0, 7.55], [-5.21, -3.0, 9.22], [-5.21, -1.0, 10.87], [-3.47, -1.99, 13.83], [-5.18, -3.02, 15.47], [-3.42, -2.02, 17.17], [-6.94, 2.0, 7.55], [-6.94, 0.0, 9.22], [-6.94, 2.01, 10.87], [-5.17, 0.99, 13.83], [-6.92, -0.04, 15.43], [-5.23, 0.96, 17.15], [-8.68, 5.0, 7.55], [-8.67, 3.0, 9.22], [-8.67, 5.01, 10.87], [-6.93, 4.0, 13.82], [-8.66, 3.01, 15.46], [-6.95, 4.0, 17.17], [-3.48, 2.0, 7.55], [-3.47, 0.0, 9.22], [-3.47, 2.01, 10.87], [-1.74, 0.98, 13.83], [-3.46, -0.01, 15.51], [-1.74, 1.04, 17.16], [-5.21, 5.0, 7.55], [-5.21, 3.0, 9.22], [-5.21, 5.01, 10.87], [-3.5, 4.01, 13.8], [-5.21, 2.99, 15.47], [-3.49, 4.01, 17.1], [-6.94, 8.01, 7.55], [-6.94, 6.01, 9.22], [-6.94, 8.01, 10.87], [-5.2, 7.01, 13.81], [-6.93, 5.99, 15.47], [-5.18, 7.05, 17.05], [-8.68, -7.0, 7.55], [-0.01, 0.0, 9.22], [-8.67, -7.0, 10.87], [-10.4, 4.01, 13.82], [-8.66, -8.99, 15.48], [-10.37, 4.02, 17.17], [-1.74, 5.0, 7.55], [-1.74, 3.0, 9.22], [-1.74, 5.01, 10.87], [-8.66, -5.02, 13.8], [-1.76, 3.0, 15.43], [-8.7, -5.02, 17.05], [-3.48, 8.01, 7.55], [-3.47, 6.01, 9.22], [-3.47, 8.01, 10.87], [-10.4, -2.0, 13.8], [-3.45, 6.01, 15.45], [-10.39, -2.01, 17.19], [-1.74, -1.0, 7.55], [-5.21, 9.01, 9.22], [-1.74, -1.0, 10.87], [-3.44, 10.04, 13.81], [-5.17, 9.04, 15.44], [-3.43, 10.03, 17.11], [-2.57, 3.48, 30.59], [-6.04, -4.03, 30.84], [-9.06, -3.28, 30.84], [-8.2, -6.27, 30.85], [-8.64, -8.03, 27.91], [-9.49, -5.02, 28.01], [-6.49, -5.76, 28.02], [-3.01, 1.71, 28.01], [-7.77, -4.53, 25.29], [-4.3, 2.98, 25.29], [-1.27, 2.23, 25.29], [-2.14, 5.23, 25.29], [-2.56, 3.49, 22.59], [-6.01, -4.02, 22.53], [-9.05, -3.29, 22.64], [-8.21, -6.3, 22.55], [-8.64, -8.07, 19.49], [-9.45, -4.99, 19.78], [-6.5, -5.76, 19.91], [-3.01, 1.68, 19.89], [-8.64, 4.98, 30.59], [-3.44, 6.48, 30.84], [-6.46, 7.22, 30.84], [-5.6, 4.24, 30.85], [-6.04, 2.48, 27.91], [-6.89, 5.49, 28.01], [-3.89, 4.74, 28.02], [-9.08, 3.21, 28.01], [-5.17, 5.98, 25.29], [-10.37, 4.48, 25.29], [-7.34, 3.73, 25.29], [-8.2, 6.73, 25.29], [-8.64, 4.98, 22.65], [-3.46, 6.47, 22.64], [-6.49, 7.24, 22.56], [-5.61, 4.2, 22.52], [-6.0, 2.51, 19.51], [-6.87, 5.51, 19.92], [-3.83, 4.76, 19.81], [-9.07, 3.19, 19.92], [-4.3, 9.48, 30.59], [-7.77, 1.98, 30.84], [-10.79, 2.72, 30.84], [-9.94, -0.27, 30.85], [-10.37, -2.02, 27.91], [-11.22, 0.98, 28.01], [-8.22, 0.24, 28.02], [-4.74, 7.71, 28.01], [-9.5, 1.48, 25.29], [-6.04, 8.98, 25.29], [-3.0, 8.23, 25.29], [-3.87, 11.23, 25.29], [-4.3, 9.46, 22.59], [-7.76, 1.98, 22.55], [-10.83, 2.75, 22.53], [-9.94, -0.24, 22.64], [-10.37, -2.02, 20.07], [-11.22, 0.93, 19.81], [-8.26, 0.26, 19.78], [-4.73, 7.66, 19.77], [-6.9, -1.02, 30.59], [-1.71, 0.48, 30.84], [-4.73, 1.22, 30.84], [-3.87, -1.77, 30.85], [-4.3, -3.52, 27.91], [-5.16, -0.52, 28.01], [-2.15, -1.26, 28.02], [-7.34, -2.8, 28.01], [-3.44, -0.02, 25.29], [-8.64, -1.53, 25.29], [-5.6, -2.28, 25.29], [-6.47, 0.73, 25.29], [-6.92, -1.02, 22.59], [-1.69, 0.48, 22.54], [-4.76, 1.24, 22.55], [-3.87, -1.79, 22.54], [-4.33, -3.51, 19.54], [-5.14, -0.5, 19.88], [-2.17, -1.26, 19.88], [-7.38, -2.76, 19.81]], "relaxed_positions_A": [[-6.94, -4.0, 7.55], [-6.94, -6.0, 9.22], [-6.94, -4.0, 10.87], [-5.2, -5.01, 13.84], [-6.92, -6.01, 15.48], [-5.18, -5.01, 17.19], [-8.68, -1.0, 7.55], [-8.67, -3.0, 9.22], [-8.67, -1.0, 10.87], [-6.92, -2.03, 13.83], [-8.69, -3.01, 15.46], [-6.95, -2.01, 17.11], [-10.41, 2.0, 7.55], [-10.41, 0.0, 9.22], [-10.41, 2.01, 10.87], [-8.67, 1.01, 13.82], [-10.39, -0.03, 15.45], [-8.67, 0.98, 17.08], [-5.21, -1.0, 7.55], [-5.21, -3.0, 9.22], [-5.21, -1.0, 10.87], [-3.48, -1.98, 13.85], [-5.2, -3.01, 15.49], [-3.44, -2.03, 17.18], [-6.94, 2.0, 7.55], [-6.94, 0.0, 9.22], [-6.94, 2.01, 10.87], [-5.18, 0.99, 13.85], [-6.93, -0.01, 15.44], [-5.24, 0.98, 17.18], [-8.68, 5.0, 7.55], [-8.67, 3.0, 9.22], [-8.67, 5.01, 10.87], [-6.93, 3.99, 13.84], [-8.67, 3.02, 15.48], [-6.94, 3.98, 17.19], [-3.48, 2.0, 7.55], [-3.47, 0.0, 9.22], [-3.47, 2.01, 10.87], [-1.75, 0.98, 13.86], [-3.47, -0.0, 15.53], [-1.73, 1.04, 17.2], [-5.21, 5.0, 7.55], [-5.21, 3.0, 9.22], [-5.21, 5.01, 10.87], [-3.49, 4.0, 13.84], [-5.21, 2.99, 15.49], [-3.47, 4.02, 17.13], [-6.94, 8.01, 7.55], [-6.94, 6.01, 9.22], [-6.94, 8.01, 10.87], [-5.22, 7.0, 13.82], [-6.95, 5.99, 15.48], [-5.19, 7.02, 17.08], [-8.68, -7.0, 7.55], [-0.01, 0.0, 9.22], [-8.67, -7.0, 10.87], [-10.41, 4.0, 13.85], [-8.67, -9.0, 15.5], [-10.41, 4.02, 17.19], [-1.74, 5.0, 7.55], [-1.74, 3.0, 9.22], [-1.74, 5.01, 10.87], [-8.66, -5.02, 13.83], [-1.75, 2.99, 15.46], [-8.68, -5.0, 17.09], [-3.48, 8.01, 7.55], [-3.47, 6.01, 9.22], [-3.47, 8.01, 10.87], [-10.4, -2.01, 13.82], [-3.46, 6.02, 15.46], [-10.4, -2.01, 17.21], [-1.74, -1.0, 7.55], [-5.21, 9.01, 9.22], [-1.74, -1.0, 10.87], [-3.46, 10.03, 13.83], [-5.2, 9.02, 15.44], [-3.45, 9.99, 17.12], [-2.56, 3.5, 30.62], [-6.03, -4.01, 30.87], [-9.05, -3.27, 30.86], [-8.19, -6.26, 30.87], [-8.62, -8.01, 27.94], [-9.48, -5.01, 28.04], [-6.47, -5.75, 28.04], [-3.0, 1.72, 28.04], [-7.76, -4.51, 25.31], [-4.29, 2.99, 25.31], [-1.26, 2.24, 25.31], [-2.12, 5.25, 25.31], [-2.55, 3.5, 22.61], [-6.01, -4.01, 22.56], [-9.05, -3.29, 22.68], [-8.2, -6.29, 22.62], [-8.63, -8.06, 19.51], [-9.43, -4.97, 19.82], [-6.52, -5.77, 20.02], [-3.01, 1.71, 19.95], [-8.62, 5.0, 30.62], [-3.43, 6.5, 30.87], [-6.45, 7.24, 30.86], [-5.59, 4.25, 30.87], [-6.02, 2.5, 27.94], [-6.88, 5.5, 28.04], [-3.87, 4.76, 28.04], [-9.06, 3.22, 28.04], [-5.16, 6.0, 25.31], [-10.36, 4.5, 25.31], [-7.32, 3.74, 25.31], [-8.19, 6.75, 25.31], [-8.63, 4.98, 22.71], [-3.45, 6.48, 22.68], [-6.48, 7.25, 22.6], [-5.6, 4.21, 22.58], [-5.99, 2.53, 19.49], [-6.87, 5.53, 20.01], [-3.84, 4.81, 19.85], [-9.04, 3.21, 20.01], [-4.29, 9.5, 30.62], [-7.76, 1.99, 30.87], [-10.78, 2.74, 30.86], [-9.92, -0.25, 30.87], [-10.36, -2.01, 27.94], [-11.21, 1.0, 28.04], [-8.21, 0.26, 28.04], [-4.73, 7.73, 28.04], [-9.49, 1.49, 25.31], [-6.02, 9.0, 25.31], [-2.99, 8.25, 25.31], [-3.86, 11.25, 25.31], [-4.28, 9.47, 22.64], [-7.74, 1.98, 22.6], [-10.83, 2.75, 22.57], [-9.92, -0.24, 22.69], [-10.37, -2.01, 20.16], [-11.19, 0.94, 19.84], [-8.25, 0.27, 19.8], [-4.72, 7.7, 19.79], [-6.89, -1.01, 30.62], [-1.69, 0.49, 30.87], [-4.71, 1.24, 30.86], [-3.86, -1.75, 30.87], [-4.29, -3.51, 27.94], [-5.14, -0.5, 28.04], [-2.14, -1.24, 28.04], [-7.33, -2.78, 28.04], [-3.42, -0.01, 25.31], [-8.62, -1.51, 25.31], [-5.59, -2.26, 25.31], [-6.46, 0.74, 25.31], [-6.92, -1.02, 22.65], [-1.67, 0.48, 22.57], [-4.76, 1.25, 22.57], [-3.87, -1.8, 22.58], [-4.35, -3.5, 19.49], [-5.14, -0.5, 19.97], [-2.16, -1.26, 19.97], [-7.39, -2.74, 19.83]], "largest_force_eV_per_A": 0.019}, "run_times": ["structure search with the learned potential PET-MAD and D3 (158 atoms): 117 s on 16 vCPUs (Intel Xeon).", "r²SCAN+rVV10 relaxation of a slab in our DFT code, 3 runs (78 to 158 atoms): 26 to 1,209 s each on 16 vCPUs (AMD EPYC, Intel Xeon).", "r²SCAN+rVV10 single point of a slab in our DFT code (158 atoms): 387 s on 60 vCPUs (Intel Xeon).", "r²SCAN+rVV10 single point of a slab in our DFT code, 2 runs (78 to 80 atoms): 55 to 129 s each on 16 vCPUs (AMD EPYC, Intel Xeon)."]}